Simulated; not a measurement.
{"formula": "Mg6AuZn", "space_group": "I4/mmm", "property": "Mössbauer parameters", "of": {"nucleus": "197Au"}, "method": {"name": "r²SCAN", "program": "dft", "known_error": "Those of linear gold(I) were 11 to 38% too small, and those of square-planar gold(III) up to 1.9 mm/s off, most of all where the measured one is near zero."}, "notes": ["Spin–orbit coupling is left out, which can move the gradients at and beside Au. In our tests it moved some heavy elements' by next to nothing, and Bi's in Bi₂Se₃ by over half.", "The line was fitted to shifts from −1.47 to +2.45 mm/s, so one outside that range may be further off."], "structure": {"cell": {"a": 4.676, "c": 14.548}, "sites": [["Mg", "4e", 0, 0, 0.2501], ["Mg", "8g", 0, 0.5, 0.1074], ["Au", "2a", 0, 0, 0], ["Zn", "2b", 0, 0, 0.5]], "relaxed_in": "r²SCAN", "starting_structure": "a calculated one from the Alexandria database"}, "values": {"sites": {"Au": {"isomer_shift_mm_per_s": null, "quadrupole_splitting_mm_per_s": 0.25, "Vzz_1e21_V_per_m2": 2.31, "asymmetry": 0, "Vzz_axis": "along c"}}}, "ground_state": {"method": "r²SCAN", "program": "dft", "energy_above_hull_meV_per_atom": 72, "magnetic_order": "none"}, "notes_on_the_results": {"notes": ["The parameters are for atoms at rest. Velocities are for the γ ray of 77.3 keV. The splitting has the sign of eQVzz, for the ground level's tabulated quadrupole moment Q of +547 mb (Stone, IAEA, INDC(NDS)-0833, 2021).", "At Au the isomer shift comes out as +4.83 mm/s.", "At Au, a coarser mesh of k-points changes the quadrupole splitting by 0.03 mm/s.", "By Löwdin's projections in the DFT code, Au's d orbitals hold 9.83 electrons, and dxy + dx²−y² − (dxz + dyz)/2 − dz² is 0.00, with z along the axis of Vzz. These counts move charge from anions to cations, so they compare only between sites with like neighbours, and to about 0.03 electron. A positive imbalance makes Vzz more positive, but uneven p orbitals, which aren't counted, often outweigh it.", "The isomer shift is against a source in Pt, from the density at the nucleus by a straight line that is fitted to the measured shifts of 12 sites. It misses those by nearly a fifth of their range, so the shift isn't given as a value."]}, "run_times": {"this_property": ["r²SCAN single point with electric field gradients (8 atoms, 2,700 k-points): 63 s on 4 vCPUs (Intel Xeon).", "r²SCAN single point with electric field gradients on a coarser k-mesh as a check (8 atoms, 1,200 k-points): 25 s on 4 vCPUs (Intel Xeon).", "r²SCAN single point (8 atoms, 576 k-points): 8 s on 4 vCPUs (AMD EPYC).", "Together these used 6.4 vCPU-minutes."]}}